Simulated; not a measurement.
{"formula": "LaAlO3", "space_group": "R-3c", "property": "the elastic constants, and the bulk, shear and Young's moduli", "method": {"name": "small strains, starting from the crystal as relaxed in LAK", "program": "VASP 6.6.1", "run_in": "LAK", "as_run": ["VASP strained the relaxed crystal, in LAK."], "in_general": "The cell is strained slightly along each independent direction, its atoms are relaxed, and the elastic constants are read from the stresses, in the ground state's own method and magnetic order. The moduli are Hill's means for a dense polycrystal at 0 K. They say how a perfect crystal gives at first, and nothing of when it yields or breaks. Our DFT code, VASP or ABINIT gives the forces and stresses, and our own scripts fit the constants to them. Outside our DFT code they also relax the atoms, and they correct VASP's stress for its cutoff."}, "notes": ["VASP strained the relaxed crystal, in LAK."], "structure": {"cell": {"a": 5.406, "c": 13.217}, "sites": [["La", "6a", 0, 0, 0.25], ["Al", "6b", 0, 0, 0], ["O", "18e", 0.471, 0, 0.25]], "relaxed_in": "LAK", "starting_structure": "a measured one from the Crystallography Open Database"}, "values": {"bulk_modulus_in_GPa": 196, "shear_modulus_in_GPa": 123, "Young's_modulus_in_GPa": 306}, "notes_on_the_results": {"notes": ["Elastic constants in GPa (atoms relaxed under strains of about 1%, x along a and y in the plane of a and b): C₁₁ = 373, C₁₂ = 124, C₁₃ = 86.3, C₃₃ = 427, C₄₄ = 118, C₁₄ = 41.0.", "A polycrystal, by Hill's mean: bulk modulus 196 GPa, shear modulus 123 GPa, Young's modulus 306 GPa, Poisson's ratio 0.24."]}, "run_times": {"this_calculation": ["The learned potential PET-OMat, finite-difference Hessian to precondition DFT's relaxation, 5 runs (10 atoms): 10 to 19 s each on 4 vCPUs (AMD EPYC), summing to 81 s.", "VASP, LAK relaxation in a fixed cell for the elastic constants, 5 runs (10 atoms, 196 k-points): from 3.0 min (2 steps) to 37 min (11 steps) on 16 vCPUs (AMD EPYC), summing to 96 min.", "Together these used 26 vCPU-hours."]}}